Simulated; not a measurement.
{"formula": "TiCl4", "space_group": "P2_1/c", "property": "a calculation that gave no result", "of": "relaxed structure and ground state", "method": {"name": "r²SCAN", "program": "ABINIT 10.8.3", "in_general": "The crystal is relaxed with density functional theory in ABINIT, a plane-wave PAW code, using r²SCAN, a meta-GGA functional, with spin. DFT starts from a learned potential's guess (PET-MAD or PET-OMat) where that lies near the starting structure, and from the starting structure too where the guess goes far. A few collinear magnetic orders are tried wherever a moment survives, and the relaxation keeps the starting symmetry unless such an order lowers it. All this is at 0 K, for perfectly ordered crystals, without zero-point energy, spin–orbit coupling, a Hubbard U or long-range dispersion forces. ABINIT's PAW files are the JTH set, which was made with PBE."}, "notes": ["Its times may leave out other runs that it had begun."], "structure": {"relaxed_in": null, "starting_structure": "a measured one from the Crystallography Open Database", "before_relaxation": {"space_group": "P2_1/c", "cell": {"a": 9.67, "b": 6.474, "c": 9.682, "beta": 102.17}, "sites": [["Ti", "4e", 0.2491, 0.0767, 0.3667], ["Cl", "4e", 0.0686, 0.0749, 0.1911], ["Cl", "4e", 0.1932, 0.5797, 0.0447], ["Cl", "4e", 0.3102, 0.1077, 0.9235], ["Cl", "4e", 0.4228, 0.5833, 0.8043]]}}, "notes_on_the_results": {"notes": ["It was stopped before it finished."]}, "run_times": {"this_calculation": ["ABINIT, r²SCAN single point (20 atoms, 12 k-points, spin-polarised, light settings): 6.4 min on 16 vCPUs (AMD EPYC).", "The learned potential PET-OMat, finite-difference Hessian to precondition DFT's relaxation, 4 runs (20 atoms): 10 to 13 s each on 4 vCPUs, summing to 46 s.", "ABINIT, r²SCAN relaxation, unconverged, 3 runs (20 atoms, 26 steps): from 3.7 h (12 k-points) to 6.7 h (9 k-points) on 16 vCPUs (AMD EPYC), summing to 15 h.", "ABINIT, r²SCAN relaxation, unfinished (20 atoms, 2 k-points): 3.6 h on 32 vCPUs (AMD EPYC).", "Together these used 361 vCPU-hours."]}}